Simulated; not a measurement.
{"formula": "TiBe12", "space_group": "I4/mmm", "property": "relaxed structure and ground state", "method": {"name": "PBE0", "program": "dft", "in_general": "The crystal is relaxed with density functional theory in a plane-wave PAW code, using PBE0, a hybrid functional with a quarter of exact exchange, with spin. DFT starts from a learned potential's guess (PET-MAD or PET-OMat) where that lies near the starting structure, and from the starting structure too where the guess goes far. A few collinear magnetic orders are tried wherever a moment survives, and the relaxation keeps the starting symmetry unless such an order lowers it. All this is at 0 K, for perfectly ordered crystals, without zero-point energy, spin–orbit coupling, a Hubbard U or long-range dispersion forces. Here r²SCAN relaxes each crystal first and searches its magnetic orders. PBE0 then relaxes it again on a coarser k-mesh, and its energy is corrected to the usual mesh by the change that r²SCAN shows between the two. In HSE06, where we tested it, that leaves an error of about 2 meV per atom in an insulator, and up to 20 in a metal. Where both functionals give a crystal no moments and a gap of over 0.15 eV, and r²SCAN shows that the coarser mesh displaces its structure, that is corrected in the same way."}, "notes": ["PBE0 began from r²SCAN's result, and ran on a coarser k-mesh. Its energy is corrected to the usual mesh by the change that r²SCAN shows between the two, which in a metal leaves it uncertain by 5 to 20 meV per atom."], "structure": {"cell": {"a": 7.315, "c": 4.123}, "sites": [["Ti", "2a", 0, 0, 0], ["Be", "8f", 0.25, 0.25, 0.25], ["Be", "8i", 0.3509, 0, 0], ["Be", "8j", 0.2834, 0.5, 0]], "relaxed_in": "PBE0", "starting_structure": "a calculated one from the Materials Project", "before_relaxation": {"space_group": "I4/mmm", "cell": {"a": 7.325, "c": 4.164}, "sites": [["Ti", "2a", 0, 0, 0], ["Be", "8f", 0.25, 0.25, 0.25], ["Be", "8i", 0.3508, 0, 0], ["Be", "8j", 0.2829, 0.5, 0]]}}, "values": {"volume_Å3_per_atom": 8.48, "density_g_per_cm3": 2.35, "band_gap_eV": 0.0, "magnetic_order": "none"}, "notes_on_the_results": {"notes": ["Relaxed TiBe₁₂: space group I4/mmm, 13 atoms in the primitive cell, 8.48 Å³ per atom, 2.35 g/cm³", "Neighbours: Ti has 20 Be (4 at 2.57, 8 at 2.60 and 8 at 2.78 Å). Be1 has 10 Be (2 at 2.06, 4 at 2.11 and 4 at 2.23 Å) and 2 Ti at 2.78 Å [icosahedron]. Be2 has 13 Be at 2.18 to 2.57 Å and 1 Ti at 2.57 Å. Be3 has 10 Be at 2.11 to 2.34 Å and 2 Ti at 2.60 Å [distorted icosahedron].", "Formation energy: −0.150 eV per atom, from ω-Ti (space group P6/mmm; PBE0 puts this form 12 meV per atom lower than hcp Ti) and hcp Be (space group P6_3/mmc).", "Magnetism: no moments. No lower state with moments came from a search in r²SCAN, or from a start with high spins in PBE0.", "r²SCAN had relaxed the crystal to 8.56 Å³ per atom.", "Band gap (PBE0): none, so it is a metal."]}, "run_times": {"this_calculation": ["r²SCAN single point, 8 runs (13 atoms): from 6 s (320 k-points, light settings) to 23 s (768 k-points) on 4 vCPUs, summing to 92 s.", "r²SCAN single point, 3 runs (26 atoms, spin-polarised, light settings): from 5 s (160 k-points) to 10 s (180 k-points) on 16 vCPUs (AMD EPYC), summing to 22 s.", "r²SCAN relaxation, 2 runs (13 atoms, 6 steps): 6 s (360 k-points) and 8 s (768 k-points) on 16 vCPUs (AMD EPYC).", "PBE0 single point, 3 runs (13 atoms, 6×6×6 k-mesh): from 60 s to 2.1 min (spin-polarised) on 16 vCPUs, summing to 4.6 min.", "PBE0 relaxation (13 atoms, 6×6×6 k-mesh, 4 steps): 87 s on 16 vCPUs (AMD EPYC).", "Together these used 1.9 vCPU-hours."]}}